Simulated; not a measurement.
{"material": "amorphous SiO₂/largely crystalline HfO₂ with an oxide layer of 75% Mo and 25% Ti", "family": "dipole layers between amorphous silica and largely crystalline hafnia", "design": {"dopant": "Mo", "codopant": "Ti", "share": 25}, "added_cations_1e14_per_cm2": {"Mo": 5.44, "Ti": 1.81}, "method": "Learned potentials made this structure. NEP89 quenched the two films, and PET-MAD relaxed them, and then, with every mass set to 25 u, melted the middle of the stack at 5000 K, held it at 3200 K for 4.5 ps, cooled it to 1400 K in 9 ps and then to 100 K, and relaxed it. r²SCAN at 500 eV (PAW, Γ point, dipole correction) then relaxed it for up to 12 steps, towards 0.12 eV/Å. Atoms tagged 0 stayed where the potentials put them, and those tagged 2 moved as one body. The undoped stacks' and crystalline oxides' values were calculated beforehand in the DFT code, with the same PAW files. A threshold shift is the vacuum step of a blank, which is the same stack with a layer of HfO₂, less this stack's.", "check_against_measurements": "This method missed its check: for six elements, differences between mean shifts were 0.32 V off, where 0.25 was allowed and predicting no change gives 0.44. That supports a large change's direction, and not its size. The other quantities are unchecked. No measured shift was compared for Mo. Measured with Ti alone, in other stacks: about +0.25 V for 1 nm of its oxide (Maeng et al., Applied Physics Letters 96, 082905, 2010).", "limits": "There is no silicon channel, gate metal or fixed charge, and the layer was put at the interface by hand. The potentials have no explicit long-range electrostatics. PET-MAD's energies favour large dipoles more than r²SCAN's do, so it probably exaggerates differences between layers. The slab's free faces can set its gap. The melt's height is fixed by an assumed volume for each oxide, which the added thickness mostly repeats.", "note": "This is one small glass. Its step scatters from glass to glass by 0.6 to 1.2 V, depending on the layer, so only the mean of many is a prediction. A state's shares are as the DFT code divides it among the atoms, and another division would give other shares.", "zero_of_the_shifts": "The blank only adds HfO₂ to HfO₂, which should shift nothing, yet its vacuum step lies 0.26 ± 0.05 V from that of the stack with no layer, for an unknown cause. So the zero of these shifts is unsure by about that much, and those from the blank were mostly more negative than the measured ones.", "threshold_shift_of_all_cells_V": {"mean": -0.298, "standard_error": 0.073, "cells": 119, "mean_from_the_stack_with_no_layer": -0.015}, "left_out_of_the_mean_because": "the gap was under 0.2 eV", "r2SCAN": {"vacuum_step_hafnia_less_silica_eV": -2.043, "slab_gap_eV": 0.08, "highest_filled_state_shares": {"O": 0.92, "Si": 0.06, "Hf": 0.0, "Mo": 0.01, "Ti": 0.01}, "lowest_empty_state_shares": {"O": 0.39, "Si": 0.01, "Hf": 0.02, "Mo": 0.58, "Ti": 0.01}, "threshold_shift_V": 0.45, "largest_force_left_eV_per_angstrom": 0.116, "dopants": {"Mo": {"effective_coordination_number": 3.98, "oxygen_bond_angstrom": 1.791, "share_of_its_oxygens_on_Si": 0.21, "share_of_its_oxygens_on_Hf": 0.33}, "Ti": {"effective_coordination_number": 4.27, "oxygen_bond_angstrom": 1.861, "share_of_its_oxygens_on_Si": 0.33, "share_of_its_oxygens_on_Hf": 0.33}}, "Si_O_Si_bridges": 43, "oxygens_on_one_Si": 10, "O_O_bonds": 0}, "structure_from_the_learned_potentials": {"cell_angstrom": [10.5, 10.5, 30.0], "elements": "O O O Si O O Si O O Si Si Si O O Si Si O Si O Si O Si Si Si O O Si O Si O O O Si Si O O Si O O Si O O Si O O O O O O O O O O Si O Si Si O O Si O O O O O O O O Si O O O O O O O Hf Hf Hf Hf Hf Hf O Hf O Hf O O O O Hf O Hf O O O Hf O O Hf O O O O O O Hf Hf O O O O Hf Hf O O O O O O O O O O Hf O O O O O Hf Hf Hf Hf O Hf O Hf O O O O O Hf O O O Mo O Mo Mo O O Mo Ti O O O O O O O O O O O O Mo O O Mo O O Ti", "tags": "100100001000001110111101111100100010100001000010111100110001100001110101211222212111111212221122221122111111212121212111212221212211222212121221111111111111111111111111111111", "positions_angstrom": [[0.354, 7.66, 12.235], [1.394, 6.51, 7.28], [8.62, 4.161, 5.023], [0.579, 6.832, 10.875], [8.257, 10.079, 8.562], [5.277, 7.773, 5.494], [3.845, 8.242, 6.062], [9.301, 0.424, 6.461], [5.26, 8.056, 10.135], [4.896, 7.31, 8.773], [1.675, 0.043, 8.648], [8.517, 4.153, 8.15], [9.757, 8.275, 7.194], [2.667, 0.768, 7.611], [8.165, 10.26, 10.201], [6.302, 2.292, 10.678], [2.241, 1.287, 14.823], [6.628, 7.547, 6.348], [3.282, 4.771, 11.419], [0.47, 1.099, 10.921], [4.706, 1.993, 10.14], [0.647, 8.378, 16.283], [4.367, 3.67, 6.065], [6.356, 8.067, 11.403], [9.645, 0.188, 10.738], [1.584, 4.554, 9.387], [0.12, 4.216, 10.172], [1.857, 9.19, 13.586], [2.022, 5.938, 5.897], [6.277, 7.185, 7.915], [7.684, 8.847, 10.812], [3.202, 4.806, 5.931], [3.911, 0.792, 6.6], [8.727, 9.536, 7.112], [6.616, 2.888, 9.179], [3.847, 7.892, 7.666], [1.335, 7.616, 13.532], [3.892, 2.138, 5.642], [4.679, 3.568, 7.655], [0.535, 7.675, 8.0], [0.061, 2.708, 6.191], [0.226, 2.672, 10.615], [7.195, 4.681, 5.693], [7.486, 8.92, 6.28], [1.434, 8.998, 8.244], [0.747, 5.16, 5.18], [2.049, 8.091, 16.996], [3.81, 9.864, 5.82], [10.394, 7.248, 9.461], [7.151, 0.917, 10.783], [6.843, 6.441, 11.631], [2.81, 3.962, 13.877], [7.202, 4.192, 7.231], [10.064, 4.243, 5.842], [0.195, 5.318, 11.367], [2.821, 5.477, 10.023], [5.148, 2.332, 8.583], [7.341, 6.294, 5.632], [0.371, 0.977, 8.447], [3.366, 5.214, 12.968], [1.786, 0.338, 10.251], [2.702, 7.331, 5.308], [9.688, 4.899, 7.294], [8.979, 2.593, 8.267], [5.714, 4.137, 5.215], [6.381, 9.12, 18.066], [6.542, 3.408, 11.841], [9.088, 4.593, 9.631], [9.943, 1.676, 7.316], [4.134, 5.872, 9.155], [5.21, 1.019, 7.596], [5.758, 8.601, 12.742], [9.923, 0.844, 24.977], [8.02, 6.964, 18.975], [10.004, 1.884, 21.21], [1.174, 3.237, 22.961], [2.926, 4.654, 23.443], [1.174, 1.991, 24.549], [8.18, 7.236, 24.552], [9.784, 5.611, 19.489], [6.426, 4.655, 23.442], [8.185, 2.961, 20.888], [8.451, 9.538, 19.261], [8.082, 8.237, 20.836], [6.523, 5.048, 17.272], [2.84, 0.198, 19.72], [8.145, 4.341, 19.416], [8.185, 8.485, 22.97], [1.248, 1.488, 19.417], [1.176, 5.764, 23.162], [9.927, 9.9, 23.455], [1.177, 8.486, 22.969], [1.271, 3.008, 20.878], [9.719, 7.031, 20.991], [9.93, 8.532, 24.932], [2.925, 8.534, 24.925], [8.175, 1.989, 24.547], [2.924, 3.287, 24.918], [8.131, 3.134, 16.152], [6.374, 5.513, 19.508], [9.924, 3.285, 24.923], [4.675, 0.516, 23.159], [9.884, 9.601, 21.363], [8.304, 1.498, 19.497], [6.433, 7.032, 20.994], [7.446, 7.211, 16.297], [4.613, 8.089, 20.814], [2.839, 7.164, 18.543], [4.677, 5.768, 23.154], [0.743, 4.05, 19.026], [6.423, 3.285, 24.913], [2.937, 4.25, 21.263], [2.923, 9.902, 23.452], [6.647, 0.383, 19.43], [2.93, 6.091, 24.971], [6.328, 4.396, 21.28], [8.177, 0.512, 23.163], [10.015, 4.427, 21.23], [1.131, 9.482, 19.466], [3.036, 1.758, 21.064], [2.925, 0.846, 24.974], [4.412, 1.686, 13.154], [1.173, 0.514, 23.164], [4.673, 3.242, 22.959], [6.425, 9.903, 23.451], [6.366, 1.838, 20.942], [6.427, 6.092, 24.97], [6.359, 9.598, 21.078], [8.181, 3.237, 22.961], [8.178, 5.765, 23.159], [10.048, 0.43, 19.768], [4.634, 2.979, 20.899], [4.674, 1.992, 24.543], [4.678, 7.238, 24.549], [9.926, 6.09, 24.975], [9.927, 4.652, 23.447], [4.724, 6.578, 19.166], [1.177, 7.237, 24.554], [4.658, 1.093, 19.035], [6.428, 8.534, 24.923], [3.007, 9.632, 21.391], [4.676, 8.49, 22.967], [6.423, 0.845, 24.972], [1.006, 8.086, 20.899], [0.858, 1.124, 12.531], [9.325, 5.404, 17.093], [5.17, 3.726, 19.007], [7.895, 4.94, 16.189], [4.935, 5.327, 13.356], [1.843, 3.858, 17.534], [3.554, 2.354, 14.426], [2.774, 5.368, 17.435], [9.557, 1.335, 14.874], [7.9, 8.412, 17.436], [6.59, 5.066, 12.718], [6.65, 1.505, 17.518], [0.546, 7.419, 14.943], [2.161, 6.894, 10.478], [9.845, 1.161, 17.554], [2.507, 6.522, 13.371], [9.808, 8.236, 17.217], [2.817, 7.165, 20.782], [0.622, 9.94, 15.802], [9.719, 9.692, 13.471], [7.608, 5.158, 14.38], [0.95, 6.741, 19.192], [0.952, 3.623, 16.125], [0.588, 10.489, 13.978], [3.011, 2.536, 17.695], [3.852, 8.968, 19.103], [8.637, 1.275, 16.35], [4.732, 2.615, 15.82], [8.061, 10.045, 16.316], [5.069, 2.402, 17.693]]}, "structure_after_r2SCAN": {"cell_angstrom": [10.5, 10.5, 30.0], "elements": "O O O Si O O Si O O Si Si Si O O Si Si O Si O Si O Si Si Si O O Si O Si O O O Si Si O O Si O O Si O O Si O O O O O O O O O O Si O Si Si O O Si O O O O O O O O Si O O O O O O O Hf Hf Hf Hf Hf Hf O Hf O Hf O O O O Hf O Hf O O O Hf O O Hf O O O O O O Hf Hf O O O O Hf Hf O O O O O O O O O O Hf O O O O O Hf Hf Hf Hf O Hf O Hf O O O O O Hf O O O Mo O Mo Mo O O Mo Ti O O O O O O O O O O O O Mo O O Mo O O Ti", "tags": "100100001000001110111101111100100010100001000010111100110001100001110101211222212111111212221122221122111111212121212111212221212211222212121221111111111111111111111111111111", "positions_angstrom": [[0.359, 7.635, 12.173], [1.394, 6.51, 7.28], [8.62, 4.161, 5.023], [0.588, 6.796, 10.831], [8.257, 10.079, 8.562], [5.277, 7.773, 5.494], [3.845, 8.242, 6.062], [9.301, 0.424, 6.461], [5.233, 8.064, 10.134], [4.896, 7.31, 8.773], [1.675, 0.043, 8.648], [8.517, 4.153, 8.15], [9.757, 8.275, 7.194], [2.667, 0.768, 7.611], [8.141, 10.218, 10.199], [6.276, 2.24, 10.668], [2.255, 1.166, 14.721], [6.628, 7.547, 6.348], [3.287, 4.736, 11.37], [0.44, 1.08, 10.901], [4.684, 1.982, 10.126], [0.524, 8.295, 16.18], [4.367, 3.67, 6.065], [6.34, 8.019, 11.4], [9.618, 0.172, 10.731], [1.581, 4.522, 9.356], [0.121, 4.193, 10.149], [1.841, 9.128, 13.558], [2.022, 5.938, 5.897], [6.277, 7.185, 7.915], [7.67, 8.799, 10.79], [3.202, 4.806, 5.931], [3.911, 0.792, 6.6], [8.727, 9.536, 7.112], [6.62, 2.851, 9.181], [3.847, 7.892, 7.666], [1.317, 7.559, 13.474], [3.892, 2.138, 5.642], [4.679, 3.568, 7.655], [0.535, 7.675, 8.0], [0.061, 2.708, 6.191], [0.212, 2.658, 10.614], [7.195, 4.681, 5.693], [7.486, 8.92, 6.28], [1.434, 8.998, 8.244], [0.747, 5.16, 5.18], [1.924, 7.978, 16.88], [3.81, 9.864, 5.82], [10.384, 7.226, 9.441], [7.115, 0.864, 10.784], [6.816, 6.354, 11.476], [2.812, 3.883, 13.801], [7.202, 4.192, 7.231], [10.064, 4.243, 5.842], [0.219, 5.289, 11.347], [2.829, 5.449, 9.976], [5.148, 2.332, 8.583], [7.341, 6.294, 5.632], [0.371, 0.977, 8.447], [3.366, 5.167, 12.92], [1.769, 0.329, 10.254], [2.702, 7.331, 5.308], [9.688, 4.899, 7.294], [8.979, 2.593, 8.267], [5.714, 4.137, 5.215], [6.2, 8.892, 17.814], [6.516, 3.343, 11.839], [9.085, 4.586, 9.633], [9.943, 1.676, 7.316], [4.148, 5.856, 9.129], [5.21, 1.019, 7.596], [5.805, 8.436, 12.784], [9.703, 0.583, 24.757], [7.838, 6.736, 18.78], [9.814, 1.637, 20.986], [0.954, 2.977, 22.742], [2.706, 4.394, 23.223], [0.954, 1.731, 24.329], [7.96, 6.976, 24.332], [9.589, 5.374, 19.258], [6.206, 4.395, 23.222], [7.968, 2.717, 20.673], [8.245, 9.291, 19.034], [7.888, 7.986, 20.608], [6.359, 4.907, 17.063], [2.655, -0.054, 19.499], [7.951, 4.085, 19.203], [7.965, 8.225, 22.75], [1.06, 1.244, 19.185], [0.956, 5.504, 22.942], [9.707, 9.64, 23.235], [0.957, 8.226, 22.749], [1.064, 2.765, 20.642], [9.514, 6.776, 20.786], [9.71, 8.272, 24.712], [2.705, 8.274, 24.705], [7.955, 1.729, 24.327], [2.704, 3.026, 24.698], [7.962, 2.976, 16.013], [6.201, 5.295, 19.277], [9.704, 3.025, 24.703], [4.455, 0.256, 22.939], [9.662, 9.35, 21.141], [8.077, 1.216, 19.354], [6.249, 6.778, 20.794], [7.384, 6.996, 16.101], [4.43, 7.832, 20.616], [2.659, 6.924, 18.354], [4.457, 5.508, 22.934], [0.564, 3.804, 18.787], [6.203, 3.025, 24.693], [2.715, 4.017, 21.048], [2.703, 9.642, 23.232], [6.41, 0.141, 19.209], [2.71, 5.831, 24.751], [6.125, 4.148, 21.063], [7.957, 0.252, 22.943], [9.81, 4.169, 21.007], [0.942, 9.234, 19.275], [2.85, 1.523, 20.819], [2.705, 0.586, 24.754], [4.341, 1.572, 12.932], [0.953, 0.254, 22.944], [4.453, 2.982, 22.739], [6.205, 9.643, 23.231], [6.112, 1.588, 20.719], [6.207, 5.832, 24.75], [6.147, 9.342, 20.853], [7.961, 2.976, 22.741], [7.958, 5.505, 22.939], [9.855, 0.193, 19.55], [4.425, 2.767, 20.672], [4.454, 1.732, 24.323], [4.458, 6.978, 24.329], [9.706, 5.83, 24.755], [9.707, 4.392, 23.227], [4.524, 6.317, 18.986], [0.957, 6.977, 24.334], [4.442, 0.856, 18.751], [6.208, 8.274, 24.703], [2.804, 9.405, 21.18], [4.456, 8.23, 22.747], [6.203, 0.585, 24.752], [0.792, 7.833, 20.688], [0.814, 1.095, 12.52], [9.227, 5.207, 16.978], [5.003, 3.499, 18.778], [7.787, 4.791, 16.047], [4.928, 5.288, 13.32], [1.634, 3.667, 17.264], [3.534, 2.234, 14.242], [2.54, 5.191, 17.173], [9.405, 1.207, 14.73], [7.755, 8.252, 17.21], [6.568, 5.041, 12.616], [6.502, 1.28, 17.33], [0.456, 7.348, 14.837], [2.166, 6.862, 10.432], [9.601, 0.994, 17.404], [2.487, 6.458, 13.338], [9.678, 8.113, 17.086], [2.612, 6.936, 20.57], [0.529, 9.872, 15.746], [9.713, 9.576, 13.35], [7.634, 5.046, 14.25], [0.758, 6.497, 18.99], [0.718, 3.439, 15.871], [0.535, 10.406, 13.915], [2.847, 2.38, 17.379], [3.713, 8.73, 18.923], [8.43, 1.11, 16.162], [4.757, 2.477, 15.599], [7.918, 9.846, 16.1], [4.903, 2.191, 17.46]]}, "run_times": ["melt and quench of 2 cells with the learned potential PET-MAD, 64 runs (174 atoms): 2,381 to 6,620 s each on 4 vCPUs (AMD EPYC, Intel Xeon).", "r²SCAN relaxation, 127 runs (174 atoms): 99 to 1,526 s each on 16 vCPUs (AMD EPYC, Intel Xeon).", "HSE06 single point, 4 runs (174 atoms): 614 to 946 s each on 16 vCPUs (AMD EPYC, Intel Xeon)."]}